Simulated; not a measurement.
{"formula": "Ti4CuGa5", "space_group": "P4/m", "property": "orbital make-up of the electronic states", "method": {"name": "r²SCAN, with Löwdin's projections of the states", "program": "our DFT code", "known_error": "In our tests on 61 crystals, our DFT code and VASP agreed within 0.05 eV on a centre and 1 point on a share nine times in ten, but another choice of orbitals often changes a share by 10 to 60% of itself, and typically moves a centre by 0.1 eV, or by 0.3 for an early metal's d and 0.7 for a metal's p."}, "notes": ["Our DFT code projects the states on free atoms' orbitals, made orthogonal by Löwdin's method, and our own script averages over energy, so counts and shares are approximate.", "A shell's centre is the mean energy of the middle 80% of its filled states, over all its element's atoms, and its marks are the means around their 10% and 90% points. Its count includes its share of the bonds, so a formally empty shell has one too.", "Energies are from the Fermi level, and states are counted down to −12 eV, or −17 for Ti 3d, Ga 4s and Ga 4p. A shell may have gaps between its marks, so its centre is a mean and needn't be a level. Weight in a distant band can pull a mark far out, and the centre too.", "Densities of states are of both spins, and are converged to about 5%, except beside narrow peaks and in dips. Those at the Fermi level are averaged over about 0.1 eV, so beside a steep edge they take in its tail.", "The rest of the states lies in shells that aren't named, such as most elements' outer s, or in no orbital, as between the atoms. Most metals' empty p shells aren't projected on, so their neighbours' counts and shares take in part of that weight."], "structure": {"cell": {"a": 6.222, "c": 3.893}, "sites": [["Ti", "4j", 0.1964, 0.3845, 0], ["Cu", "1a", 0, 0, 0], ["Ga", "1d", 0.5, 0.5, 0.5], ["Ga", "4k", 0.0975, 0.7016, 0.5]], "relaxed_in": "r²SCAN", "starting_structure": "a calculated one, made by putting other elements into a structure from the Materials Project or the Crystallography Open Database and relaxing it with the learned potential PET-OMat"}, "values": {"filled_shells": {"Ti 3d": {"electrons_per_atom": 3.0, "centre_eV": -1.53, "lower_mark_eV": -4.8, "upper_mark_eV": -0.3}, "Cu 3d": {"electrons_per_atom": 9.7, "centre_eV": -3.22, "lower_mark_eV": -4.0, "upper_mark_eV": -1.8}, "Ga 4s": {"electrons_per_atom": 1.1, "centre_eV": -6.88, "lower_mark_eV": -9.7, "upper_mark_eV": -2.8}, "Ga 4p": {"electrons_per_atom": 2.4, "centre_eV": -3.35, "lower_mark_eV": -7.8, "upper_mark_eV": -0.9}}, "states_at_the_fermi_level_per_eV_per_atom": 0.59, "mean_states_per_eV_per_atom_in_ranges_from_the_fermi_level": {"−1.5 to 0 eV": 0.75, "−0.3 to 0 eV": 0.54, "0 to 0.3 eV": 0.53, "0 to 1.5 eV": 0.58}, "shares_at_the_fermi_level_percent": {"Ti 3d": 75, "Ga 4p": 15, "Cu 3d": 3, "Ga 4s": 2, "the rest": 6}, "states_at_the_fermi_level_per_eV_per_atom_of_its_element": {"Ti 3d": 1.1, "Cu 3d": 0.16, "Ga 4s": 0.02, "Ga 4p": 0.18}}, "ground_state": {"method": "r²SCAN", "program": "our DFT code", "energy_above_hull_meV_per_atom": 25, "magnetic_order": "none"}, "notes_on_the_results": {"notes": ["Within 1.5 eV of the Fermi level the density of states, per eV and atom and averaged over about 0.1 eV, is highest (1.06) at −1.15 eV. It stays above half of that from −1.53 to −0.33 eV, which reaches beyond those 1.5 eV. Within 1.5 eV of the Fermi level it is lowest (0.39) at +0.70 eV."]}, "run_times": {"this_property": ["Our DFT code, r²SCAN single point with density of states (10 atoms, 324 k-points, 2,057-point k-mesh for the density of states): 23 s on 16 vCPUs (AMD EPYC)."]}}